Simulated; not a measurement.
{"material": "amorphous SiO₂/largely crystalline HfO₂ with an oxide layer of 75% Sn and 25% Ce", "family": "dipole layers between amorphous silica and largely crystalline hafnia", "design": {"dopant": "Sn", "codopant": "Ce", "share": 25}, "added_cations_1e14_per_cm2": {"Ce": 1.81, "Sn": 5.44}, "method": "Learned potentials made this structure. NEP89 quenched the two films, and PET-MAD relaxed them, and then, with every mass set to 25 u, melted the middle of the stack at 5000 K, held it at 3200 K for 4.5 ps, cooled it to 1400 K in 9 ps and then to 100 K, and relaxed it. r²SCAN at 500 eV (PAW, Γ point, dipole correction) then relaxed it for up to 12 steps, towards 0.12 eV/Å. Atoms tagged 0 stayed where the potentials put them, and those tagged 2 moved as one body. The undoped stacks' and crystalline oxides' values were calculated beforehand in the DFT code, with the same PAW files. A threshold shift is the vacuum step of a blank, which is the same stack with a layer of HfO₂, less this stack's.", "check_against_measurements": "This method missed its check: for six elements, differences between mean shifts were 0.32 V off, where 0.25 was allowed and predicting no change gives 0.44. That supports a large change's direction, and not its size. The other quantities are unchecked. No measured shift was compared for Ce. No measured shift was compared for Sn.", "limits": "There is no silicon channel, gate metal or fixed charge, and the layer was put at the interface by hand. The potentials have no explicit long-range electrostatics. PET-MAD's energies favour large dipoles more than r²SCAN's do, so it probably exaggerates differences between layers. The slab's free faces can set its gap. The melt's height is fixed by an assumed volume for each oxide, which the added thickness mostly repeats.", "note": "This is one small glass. Its step scatters from glass to glass by 0.6 to 1.2 V, depending on the layer, so only the mean of many is a prediction. A state's shares are as the DFT code divides it among the atoms, and another division would give other shares.", "zero_of_the_shifts": "The blank only adds HfO₂ to HfO₂, which should shift nothing, yet its vacuum step lies 0.26 ± 0.05 V from that of the stack with no layer, for an unknown cause. So the zero of these shifts is unsure by about that much, and those from the blank were mostly more negative than the measured ones. This layer's mean shift is negative from the blank and positive from the stack with no layer, so the calculation doesn't show which way it moves a threshold.", "threshold_shift_of_all_cells_V": {"mean": -0.17, "standard_error": 0.061, "cells": 120, "mean_from_the_stack_with_no_layer": 0.108}, "r2SCAN": {"vacuum_step_hafnia_less_silica_eV": -1.314, "slab_gap_eV": 1.268, "highest_filled_state_shares": {"Si": 0.0, "O": 0.95, "Hf": 0.05, "Ce": 0.0, "Sn": 0.0}, "lowest_empty_state_shares": {"Si": 0.0, "O": 0.04, "Hf": 0.0, "Ce": 0.96, "Sn": 0.0}, "threshold_shift_V": 0.154, "largest_force_left_eV_per_angstrom": 0.238, "dopants": {"Ce": {"effective_coordination_number": 5.34, "oxygen_bond_angstrom": 2.251, "share_of_its_oxygens_on_Si": 0.36, "share_of_its_oxygens_on_Hf": 0.55}, "Sn": {"effective_coordination_number": 4.83, "oxygen_bond_angstrom": 2.009, "share_of_its_oxygens_on_Si": 0.22, "share_of_its_oxygens_on_Hf": 0.7}}, "Si_O_Si_bridges": 40, "oxygens_on_one_Si": 16, "O_O_bonds": 0}, "structure_from_the_learned_potentials": {"cell_angstrom": [10.5, 10.5, 30.0], "elements": "Si Si O O Si O Si O Si Si O O O O O O Si O O Si O O Si O O O O O Si O O O O Si O O Si Si O O Si O Si Si O O Si Si O O O O O O Si O O O O O O O Si O O Si O Si Si O O Si O O O O O O Hf O Hf O O O Hf O O O O O O O Hf O O Hf O O O Hf O Hf Hf Hf Hf O Hf O Hf Hf O Hf O O O O O Hf O O Hf Hf O O Hf Hf O O O O O O O O O Hf Hf O O O Hf O Hf Hf Ce O O O O Sn O O O O Sn O O O Ce Sn Sn O O Sn Sn O O O", "tags": "010100001110000111011110010011111110011000011100010101100011100111101110222111122111211111221222111121221221211221212112212121111211122211211112111111111111111111111111", "positions_angstrom": [[4.026, 0.804, 6.412], [9.177, 5.709, 10.979], [7.85, 9.579, 5.566], [7.916, 5.911, 10.059], [6.425, 9.243, 6.324], [7.815, 1.216, 8.78], [9.622, 6.257, 6.242], [5.628, 2.714, 9.06], [5.022, 7.774, 11.157], [2.901, 2.383, 11.157], [1.733, 5.616, 12.063], [0.784, 2.546, 5.722], [5.471, 4.987, 5.773], [0.204, 5.222, 5.541], [9.85, 6.064, 7.86], [5.97, 7.686, 9.842], [6.83, 1.953, 9.824], [1.979, 9.784, 9.69], [6.724, 6.075, 7.834], [6.528, 6.249, 9.398], [10.206, 4.789, 10.104], [3.518, 3.741, 10.479], [9.135, 5.805, 16.058], [9.876, 7.841, 5.895], [8.093, 5.905, 5.732], [3.709, 6.933, 10.754], [2.8, 4.302, 5.661], [1.184, 4.244, 7.734], [2.426, 10.126, 18.819], [6.417, 0.718, 10.754], [1.609, 6.263, 9.377], [2.097, 1.79, 9.837], [6.106, 8.078, 17.842], [4.652, 3.978, 9.363], [5.536, 5.14, 9.987], [3.598, 0.368, 7.946], [8.024, 10.09, 8.69], [2.144, 6.624, 10.868], [4.758, 9.326, 11.492], [4.524, 2.376, 6.256], [1.084, 0.961, 6.025], [5.212, 10.276, 5.94], [9.383, 9.387, 6.136], [9.142, 8.831, 11.45], [8.404, 4.451, 15.571], [4.157, 1.442, 11.514], [1.238, 4.073, 6.122], [2.177, 0.593, 8.735], [4.113, 4.438, 7.913], [8.204, 2.397, 13.113], [6.049, 7.687, 5.926], [5.752, 7.006, 12.371], [2.629, 0.649, 5.544], [8.259, 9.319, 10.147], [7.601, 3.595, 12.202], [6.734, 9.429, 7.926], [9.28, 9.691, 7.741], [1.032, 0.646, 7.612], [7.586, 3.094, 10.676], [6.196, 4.061, 12.808], [1.578, 7.988, 11.532], [10.432, 10.447, 5.443], [4.257, 4.004, 6.356], [9.592, 7.234, 11.341], [2.189, 2.528, 16.562], [1.472, 9.556, 11.213], [10.394, 9.864, 11.353], [0.467, 5.274, 8.754], [5.276, 0.33, 11.824], [1.318, 1.005, 14.689], [2.294, 10.31, 12.37], [6.55, 6.152, 6.239], [5.445, 9.87, 23.745], [7.911, 8.451, 22.402], [2.895, 9.994, 23.858], [9.273, 10.157, 20.489], [5.412, 4.944, 21.716], [0.157, 1.462, 21.797], [8.01, 3.118, 17.514], [10.418, 10.021, 23.901], [9.747, 1.447, 23.548], [1.388, 9.874, 20.084], [9.301, 3.367, 19.38], [3.292, 0.984, 19.147], [9.514, 4.784, 23.415], [9.423, 10.09, 16.179], [1.383, 6.64, 20.161], [9.263, 6.58, 19.916], [10.106, 6.459, 14.931], [0.132, 4.934, 21.755], [3.006, 6.651, 23.786], [7.935, 4.599, 22.231], [5.321, 1.35, 19.446], [0.51, 3.11, 23.695], [8.38, 6.476, 23.876], [6.666, 10.055, 22.175], [3.514, 4.863, 14.164], [9.475, 5.421, 17.632], [4.209, 6.299, 19.295], [10.232, 8.437, 19.741], [5.474, 1.395, 21.939], [5.194, 8.108, 19.66], [4.15, 8.333, 23.296], [1.84, 3.106, 22.169], [5.676, 0.87, 15.198], [2.662, 8.36, 21.882], [1.551, 10.057, 22.252], [3.318, 7.84, 14.065], [4.202, 1.147, 23.549], [0.082, 4.968, 19.607], [8.635, 8.894, 13.02], [9.572, 8.126, 23.453], [0.32, 6.536, 23.757], [5.376, 8.232, 21.69], [2.74, 4.898, 21.941], [1.346, 3.32, 20.213], [5.727, 1.837, 24.557], [2.347, 2.949, 18.481], [1.944, 10.09, 17.272], [8.597, 3.056, 24.257], [6.876, 6.425, 22.358], [9.314, 8.534, 14.859], [7.985, 0.966, 22.827], [6.098, 10.059, 20.164], [4.269, 5.034, 23.45], [4.958, 8.093, 15.967], [2.079, 2.691, 12.505], [3.435, 8.823, 18.973], [6.618, 2.859, 19.405], [3.426, 3.111, 23.619], [0.176, 8.287, 21.864], [3.36, 7.136, 16.664], [4.171, 3.34, 19.204], [5.498, 6.863, 23.733], [2.68, 1.242, 22.027], [1.633, 6.561, 22.188], [5.571, 4.712, 19.64], [4.096, 9.938, 15.363], [5.958, 4.39, 24.237], [0.709, 7.914, 18.098], [7.561, 10.057, 17.435], [9.798, 2.458, 16.422], [7.883, 6.736, 18.391], [6.787, 2.904, 23.317], [1.792, 6.376, 14.052], [6.726, 9.517, 15.676], [8.764, 4.795, 12.295], [0.751, 8.677, 14.497], [8.281, 7.192, 16.296], [2.405, 6.856, 18.361], [5.829, 6.583, 15.151], [1.006, 4.166, 14.593], [6.861, 4.956, 18.043], [0.754, 1.479, 18.554], [5.266, 5.574, 13.601], [8.392, 1.186, 18.316], [7.103, 2.012, 16.135], [5.88, 0.422, 13.296], [9.729, 3.038, 14.351], [9.74, 1.439, 19.849], [0.596, 0.901, 16.605], [5.717, 0.512, 17.718], [1.671, 4.907, 18.209], [2.602, 2.912, 14.493], [2.431, 9.743, 14.248], [8.534, 8.675, 18.547], [4.358, 2.221, 14.814], [6.67, 6.626, 20.139]]}, "structure_after_r2SCAN": {"cell_angstrom": [10.5, 10.5, 30.0], "elements": "Si Si O O Si O Si O Si Si O O O O O O Si O O Si O O Si O O O O O Si O O O O Si O O Si Si O O Si O Si Si O O Si Si O O O O O O Si O O O O O O O Si O O Si O Si Si O O Si O O O O O O Hf O Hf O O O Hf O O O O O O O Hf O O Hf O O O Hf O Hf Hf Hf Hf O Hf O Hf Hf O Hf O O O O O Hf O O Hf Hf O O Hf Hf O O O O O O O O O Hf Hf O O O Hf O Hf Hf Ce O O O O Sn O O O O Sn O O O Ce Sn Sn O O Sn Sn O O O", "tags": "010100001110000111011110010011111110011000011100010101100011100111101110222111122111211111221222111121221221211221212112212121111211122211211112111111111111111111111111", "positions_angstrom": [[4.026, 0.804, 6.412], [9.167, 5.764, 10.917], [7.85, 9.579, 5.566], [7.852, 6.038, 10.1], [6.425, 9.243, 6.324], [7.815, 1.216, 8.78], [9.622, 6.257, 6.242], [5.628, 2.714, 9.06], [4.965, 7.827, 11.088], [2.837, 2.413, 11.125], [1.574, 5.683, 12.111], [0.784, 2.546, 5.722], [5.471, 4.987, 5.773], [0.204, 5.222, 5.541], [9.85, 6.064, 7.86], [5.793, 7.689, 9.705], [6.837, 1.966, 9.814], [1.98, 9.761, 9.64], [6.724, 6.075, 7.834], [6.468, 6.272, 9.379], [10.151, 4.78, 10.064], [3.471, 3.755, 10.438], [9.062, 5.838, 15.679], [9.876, 7.841, 5.895], [8.093, 5.905, 5.732], [3.684, 6.847, 10.928], [2.8, 4.302, 5.661], [1.184, 4.244, 7.734], [2.19, 10.152, 18.49], [6.399, 0.774, 10.781], [1.589, 6.267, 9.418], [2.035, 1.786, 9.831], [5.863, 8.08, 17.554], [4.646, 3.973, 9.358], [5.53, 5.13, 9.999], [3.598, 0.368, 7.946], [8.024, 10.09, 8.69], [2.09, 6.636, 10.919], [4.645, 9.382, 11.323], [4.524, 2.376, 6.256], [1.084, 0.961, 6.025], [5.212, 10.276, 5.94], [9.383, 9.387, 6.136], [9.129, 8.838, 11.368], [8.431, 4.517, 15.027], [4.104, 1.501, 11.494], [1.238, 4.073, 6.122], [2.177, 0.593, 8.735], [4.113, 4.438, 7.913], [8.324, 2.426, 13.005], [6.049, 7.687, 5.926], [5.867, 7.154, 12.26], [2.629, 0.649, 5.544], [8.188, 9.296, 10.121], [7.639, 3.618, 12.143], [6.734, 9.429, 7.926], [9.28, 9.691, 7.741], [1.032, 0.646, 7.612], [7.618, 3.131, 10.614], [6.233, 4.089, 12.724], [1.614, 8.053, 11.554], [10.432, 10.447, 5.443], [4.257, 4.004, 6.356], [9.653, 7.268, 11.254], [2.284, 2.648, 16.229], [1.446, 9.593, 11.151], [10.361, 9.885, 11.241], [0.467, 5.274, 8.754], [5.198, 0.348, 11.769], [1.034, 1.099, 14.473], [2.209, 10.463, 12.257], [6.55, 6.152, 6.239], [5.109, 9.892, 23.396], [7.575, 8.472, 22.053], [2.559, 10.015, 23.509], [8.992, 10.215, 19.941], [5.055, 5.041, 21.387], [-0.196, 1.475, 21.438], [8.028, 3.28, 16.91], [10.082, 10.043, 23.552], [9.411, 1.469, 23.199], [1.117, 9.894, 19.716], [9.01, 3.445, 19.02], [3.036, 1.004, 18.858], [9.178, 4.806, 23.066], [9.161, 10.103, 16.008], [1.087, 6.697, 19.801], [8.993, 6.56, 19.523], [10.139, 6.59, 14.729], [-0.188, 4.953, 21.401], [2.67, 6.673, 23.436], [7.599, 4.62, 21.882], [5.059, 1.445, 19.243], [0.174, 3.132, 23.345], [8.044, 6.498, 23.527], [6.33, 10.077, 21.826], [3.581, 5.058, 13.937], [9.253, 5.352, 17.247], [3.93, 6.317, 18.943], [9.987, 8.427, 19.346], [5.139, 1.416, 21.59], [4.914, 8.081, 19.332], [3.814, 8.355, 22.947], [1.504, 3.128, 21.82], [5.502, 1.011, 15.093], [2.327, 8.382, 21.533], [1.215, 10.078, 21.902], [3.419, 8.161, 13.93], [3.866, 1.169, 23.2], [-0.169, 4.98, 19.256], [8.577, 8.914, 12.904], [9.236, 8.148, 23.104], [-0.016, 6.558, 23.408], [5.045, 8.288, 21.34], [2.404, 4.92, 21.592], [1.08, 3.339, 19.86], [5.392, 1.859, 24.208], [2.155, 2.977, 18.135], [1.647, 10.148, 16.966], [8.261, 3.078, 23.908], [6.54, 6.447, 22.009], [9.266, 8.561, 14.712], [7.65, 0.988, 22.478], [5.887, 10.072, 19.77], [3.933, 5.056, 23.101], [4.75, 8.244, 15.657], [1.944, 2.805, 12.433], [3.182, 8.836, 18.58], [6.286, 2.907, 19.718], [3.09, 3.133, 23.27], [-0.178, 8.318, 21.496], [3.047, 7.149, 16.253], [4.005, 3.345, 18.774], [5.162, 6.885, 23.383], [2.344, 1.264, 21.678], [1.297, 6.582, 21.838], [5.392, 4.657, 19.356], [3.864, 10.188, 15.375], [5.622, 4.411, 23.887], [0.448, 7.878, 17.689], [7.289, 10.098, 17.329], [9.697, 2.54, 15.889], [7.613, 6.691, 18.02], [6.451, 2.926, 22.968], [1.866, 6.646, 14.063], [6.478, 9.612, 15.568], [8.792, 4.829, 12.228], [0.716, 8.809, 14.37], [8.132, 7.17, 15.93], [2.164, 6.854, 18.011], [5.693, 6.679, 15.023], [1.065, 4.423, 14.558], [6.678, 4.848, 17.745], [0.479, 1.616, 18.151], [5.374, 5.671, 13.419], [8.167, 1.365, 17.851], [6.801, 2.363, 15.766], [5.759, 0.31, 13.252], [10.093, 3.138, 13.794], [9.458, 1.541, 19.463], [0.231, 0.878, 16.305], [5.544, 0.746, 17.45], [1.437, 4.917, 17.873], [2.695, 3.238, 14.34], [2.312, 10.002, 14.157], [8.3, 8.594, 18.186], [4.323, 2.312, 14.32], [6.398, 6.622, 19.791]]}, "run_times": ["melt and quench of 2 cells with the learned potential PET-MAD, 64 runs (168 atoms): 2,030 to 7,468 s each on 4 vCPUs (AMD EPYC, Intel Xeon).", "r²SCAN relaxation, 128 runs (168 atoms): 374 to 7,427 s each on 16 vCPUs (AMD EPYC, Intel Xeon).", "HSE06 single point, 3 runs (168 atoms): 549 to 1,929 s each on 16 vCPUs (AMD EPYC, Intel Xeon)."]}